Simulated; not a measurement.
{"formula": "V6ZnGa", "space_group": "Amm2", "property": "plasma frequency and Fermi velocity", "method": {"name": "r²SCAN", "program": "The DFT code and BoltzTraP2 26.3.1", "known_error": "In our tests on 28 metals, its plasma frequencies missed the measured ones by 13% in the median and were mostly too high, most of all in the magnets Fe and FeSn, at 1.7 and 2.6 times the measured."}, "notes": ["BoltzTraP2 interpolated the bands from 545 irreducible k-points. The sums over the Fermi surface are at 300 K, without spin–orbit coupling. The plasma frequency is Drude's, unscreened. All electrons are taken to have one mean free path λ, which isn't calculated. Correlations that make electrons heavier are left out.", "These are the figures of the magnetic order that is given, and can change much with that order."], "caution": "The crystal's structure or ground state is in some doubt; see the notes after the results.", "structure": {"cell": {"a": 4.292, "b": 5.73, "c": 8.778}, "sites": [["V", "2a", 0, 0, 0], ["V", "2b", 0.5, 0, 0.2641], ["V", "4d", 0, 0.2475, 0.739], ["V", "4e", 0.5, 0.2458, 0.5281], ["Zn", "2a", 0, 0, 0.4796], ["Ga", "2b", 0.5, 0, 0.7877]], "relaxed_in": "r²SCAN", "starting_structure": "a calculated one from the Alexandria database"}, "values": {"plasma_frequency_eV": 2.57, "rms_fermi_velocity_1e5_m_per_s": 2.1, "resistivity_times_mean_free_path_1e-16_ohm_m2": 16.7, "lowest_plasma_frequency_eV": 2.33, "highest_plasma_frequency_eV": 2.75, "resistivity_times_mean_free_path_along_best_axis_1e-16_ohm_m2": 14.8, "resistivity_times_mean_free_path_along_worst_axis_1e-16_ohm_m2": 20.7}, "ground_state": {"method": "r²SCAN", "program": "dft", "energy_above_hull_meV_per_atom": 44, "magnetic_order": "antiferromagnetic"}, "notes_on_the_results": {"notes": ["The plasma frequency is 2.75 eV along c, 2.61 along a and 2.33 along b, with a root mean square of 2.57. On their own k-mesh, these sums have 0.77 states per eV and atom at the Fermi level.", "The resistivity times λ is 14.8 × 10⁻¹⁶ Ω m² along c, 15.6 along a and 20.7 along b, with a harmonic mean of 16.7.", "The remaining notes are on the crystal's structure and ground state.", "DFT often gives a metal weak moments that the real one lacks, so this one's may not be real."]}, "run_times": {"this_property": ["r²SCAN single point with band energies, 3 runs (8 atoms, 768 k-points, spin-polarised): from 30 s (bands at 320 k-points) to 48 s (bands at 545 k-points) on 16 vCPUs (AMD EPYC), summing to 1.9 min.", "BoltzTraP2, band interpolation and Boltzmann transport, 2 runs (8 atoms, 12 bands): 6 s (200 irreducible k-points) and 6 s (545 irreducible k-points) on 4 vCPUs (Intel Xeon).", "Together these used 31 vCPU-minutes."]}}